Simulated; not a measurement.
{"property": "capture of carriers at a defect's level", "host": "Hf₀.₅Zr₀.₅O₂ in hafnia's polar orthorhombic form, with Hf and Zr in alternate (001) planes", "formula": "HfZrO4", "space_group": "Pc", "defect": "Ga on a site of Hf next to Sc on a site of Hf", "symbol": "Ga_Hf–Sc_Hf", "level": "(-1/-2)", "series": ["Capture at the levels of Ga_Hf–Sc_Hf in Hf₀.₅Zr₀.₅O₂ in hafnia's polar orthorhombic form, with Hf and Zr in alternate (001) planes", "Capture at the (-1/-2) level of Ga_Hf in Hf₀.₅Zr₀.₅O₂ in hafnia's polar orthorhombic form, with Hf and Zr in alternate (001) planes, alone and with a neighbouring defect", "Capture at the (-1/-2) level of Sc_Hf in Hf₀.₅Zr₀.₅O₂ in hafnia's polar orthorhombic form, with Hf and Zr in alternate (001) planes, alone and with a neighbouring defect"], "method": "Every value is calculated by DFT, and not measured, in our plane-wave PAW DFT code. Each is under its method's name: the screened hybrid HSE06; DD-r²SCAN, which is r²SCAN with a share of 1/ε∞ = 0.205 of unscreened exact exchange; the middle-range hybrid HISS; or plain r²SCAN, whose gap is too narrow. The cell has 144 sites, on r²SCAN's lattice, with one mean-value k-point and smooth cutoffs centred on 510 eV (HSE06 and HISS) and 540 eV (DD-r²SCAN and r²SCAN). Each charge's start came from a search of many sites, shapes and spins in r²SCAN and HSE06, on an earlier build. HSE06 relaxed those starts. To find two states that a downhill path joins, one charge's structure is then given the other charge and relaxed. Each method relaxed both states at those spins, and followed each along the line through the minima, with closed shells kept unpolarised. Lower electronic states were searched for at both minima's structures, and not at the other points. The points take a looser SCF tolerance than the default, which moved a test's energy by under 0.2 meV. Where the carrier leaves its orbital on the defect, the difference of the two curves is extended as a straight line. Levels have Kumagai and Oba's correction (Phys. Rev. B 89, 195205), and count from that method's own band edges. The ions beyond the cell are added, as a second vibration that a point charge displaces, to the relaxation energies, Huang–Rhys factors, light, barriers and cross-sections. Cross-sections follow Alkauskas, Yan and Van de Walle (Phys. Rev. B 90, 075202), on each method's anharmonic curves. All take HSE06's electron–phonon coupling with the bands within 26 meV of the edge, uncorrected for the cell's charge, and a point charge's Sommerfeld factor at HSE06's harmonic mean mass. That analysis is by our own code. There is no spin–orbit coupling, dispersion term, vibrational entropy or narrowing of the gap by vibrations.", "lab_check": {"result": "This kind missed most of the marks that were set before it was compared with measurements. Only its levels passed. The figures are HSE06's, mostly for Si, Ge and GaN, and no gate oxide or silicon nitride was checked.", "levels": "Passed in HSE06 and DD-r²SCAN, and missed in the other two. 55 of 57 were found, and missed by 0.13 eV on average (10% of the gap), and by up to 0.67. DD-r²SCAN's missed by 0.13, HISS's by 0.18 and r²SCAN's by 0.28. Differences within a host missed by 0.14 eV, which is 90% of their mean size, though those over 0.2 eV had the right sign in 93% of pairs. The only three in oxides (Ga₂O₃ and ZnO) were all about 0.4 eV too shallow (34 to 71% of their depth). HSE06's gaps of GaN and AlN are 8% too narrow, and the other hybrids' 5 to 16% too wide. Oxides' gaps may be further off.", "relaxation_energies": "Missed. 20 were too large by 0.17 eV on average (53% of the measured mean), as an offset and not a factor, and the other hybrids' were larger still. In GaN about 0.07 eV of that comes from how the measured ones are defined. Changes within a host were good to 28%, and those over 0.1 eV had the right sign in 96% of pairs. Ten phonon energies were 37% too low, largely as they leave out the ions beyond the cell.", "light": "Missed. All 16 energies were too low, by 0.45 eV on average (17%; DD-r²SCAN's missed by 12% and HISS's by 11%) and by up to 1.3 in ZnO, though changes over 0.2 eV within a host all had the right sign. Ten widths in GaN were within 11% on average, but their order was unreliable.", "cross_sections": "Missed badly. 30 of 44 got a value. The 16 that release under three times their relaxation energy were off by a median factor of 10, and by up to 10⁵. The other 14 were off by a median factor of about 6,000, and by up to 10¹⁰ or more, nearly all too low, as were all 7 at attractive centres.", "barriers": "Missed. The cross-sections' own had a value for only 11, which missed by 0.02 eV on average, or as much as their size. Of the 16 classical barriers on the curves, 8 were under 0.1 eV, and the rest were 0.12 to 2.3 eV. So a high barrier or a small cross-section here doesn't show that the real capture is slow."}, "known_error": "A random sample, of 69 levels of 25 defects, was repeated in HSE06 in a cell about twice as large, at one k-point. In gaps over 2 eV the levels moved by 0.3% of the gap on average, the relaxation energies by 1.5% of their mean and the barriers by 5% of theirs. In narrower gaps those were 1.3%, 7% and 27%, the last mostly in a few cases. Cross-sections typically moved under twofold, but at worst by over 10⁵ (in Ge). By the later, fuller set of those repeats, about one in nine distances between the minima, and one in seven Huang–Rhys factors, moved by 10% or more. Searching 26 crossings in all coordinates changed their barriers by about 20% of their mean, and lowered 5 by over 0.1 eV. In a small cell, VASP's HSE06 repeated 172 sums of the two relaxation energies to 0.3% of their mean in the wider gaps, and to 0.5% in the narrower. In one more it ended in another electronic state, and was 55% higher. A barrier that rests on an extended curve is rough. Searching 61 defects again, with three times the random moves, found a lower state at 7 of their 183 stable charges (4%).", "definitions": "Q is the mass-weighted distance along the straight line from the higher charge's minimum (x = 0) to the lower's (x = 1). A charge's relaxation energy is its energy at the other's structure above its own minimum. Its phonon energy is from the cell's curvature along Q about that minimum, and its Huang–Rhys factor counts the phonons in its relaxation. A barrier on the curves is the least classical energy at which the two states meet, with the carrier at its band's edge. Tunnelling or a crossing off the line can make a real activation energy far lower, and a repulsive centre's field adds to it. Marcus's is (released − λ)²/4λ, for the mean relaxation energy λ, where the two are within twofold. A capture is inverted if it releases more than the final charge's relaxation energy. Light's energies are vertical ones, between the level and that band's edge. They're given where they lie in the gap and both charges keep the carrier on the defect, and don't show that it glows. A width is at half height, for a Gaussian. It takes one vibration along the line for all those in the cell, and so is narrower than they would give wherever soft and stiff ones both take part. A cross-section is for direct capture by many phonons alone, into one final structure, and is the coefficient over √(3kT/m), with the density-of-states mass. It leaves out capture through excited or hydrogen-like states, other vibrations, Auger capture and light, so a real one can be far larger. The carrier is taken to be in its band, though many oxides trap holes by themselves. A host's atom between the sites, with an empty site beside it, has sometimes just swung aside by about 1 Å, with its bonds whole. A small v is a vacancy.", "notes_with_values_in_HSE06_unless_they_name_another_method": ["In this host HSE06 traps a hole with no defect, about 0.35 eV from its band's edge. So a defect binds one only by as much as its level is deeper than that.", "Some of these results are doubtful; see the notes after them."], "band_gap_eV": {"HSE06": 5.62, "DD-r²SCAN": 6.33, "HISS": 6.49, "r²SCAN": 4.47}, "level_above_valence_band_eV": {"HSE06": 1.16, "DD-r²SCAN": 1.6, "HISS": 1.74, "r²SCAN": 0.5}, "distance_between_the_minima_u½Å": {"HSE06": 3.06, "DD-r²SCAN": 3.15, "HISS": 3.3, "r²SCAN": 2.58}, "longest_move_of_an_atom_Å": {"HSE06": 0.22, "DD-r²SCAN": 0.22, "HISS": 0.25, "r²SCAN": 0.18}, "part_of_each_relaxation_energy_from_ions_beyond_the_cell_eV": 0.29, "states": [{"charge": -1, "net_spin_μB": 1, "structure_in_HSE06": "One Sc lies on a 7-fold site of Hf, with 7 O at 2.05 to 2.41 Å. One Ga lies on a 7-fold site of Hf, with 6 O at 1.98 to 2.06 Å. Those two atoms are 3.98 Å apart.", "relaxation_is_a_rough_one_from_an_extended_curve_in": "HSE06 and r²SCAN", "relaxation_energy_eV": {"HSE06": 1.22, "DD-r²SCAN": 1.31, "HISS": 1.52, "r²SCAN": 0.89}, "phonon_energy_meV": {"HSE06": 30, "DD-r²SCAN": 31, "HISS": 31, "r²SCAN": 29}, "Huang_Rhys_factor": {"HSE06": 35.0, "DD-r²SCAN": 37.0, "HISS": 43.0, "r²SCAN": 25.0}}, {"charge": -2, "net_spin_μB": 0, "structure_in_HSE06": "One Sc lies on a 7-fold site of Hf, with 7 O at 2.05 to 2.43 Å. One Ga lies on a 7-fold site of Hf, with 6 O at 1.92 to 2.27 Å. Those two atoms are 3.67 Å apart.", "relaxation_energy_eV": {"HSE06": 1.42, "DD-r²SCAN": 1.48, "HISS": 1.57, "r²SCAN": 1.2}, "phonon_energy_meV": {"HSE06": 34, "DD-r²SCAN": 34, "HISS": 34, "r²SCAN": 35}, "Huang_Rhys_factor": {"HSE06": 37.0, "DD-r²SCAN": 39.0, "HISS": 41.0, "r²SCAN": 29.0}}], "electron_capture": {"reaction": "Ga_Hf–Sc_Hf(-1) + e⁻ → Ga_Hf–Sc_Hf(-2)", "centre": "repulsive", "energy_released_eV": {"HSE06": 4.46, "DD-r²SCAN": 4.73, "HISS": 4.76, "r²SCAN": 3.97}, "Marcus's_barrier_eV": {"HSE06": 1.86, "DD-r²SCAN": 2.01, "HISS": 1.67, "r²SCAN": 2.04}, "emitted_light_eV": {"HSE06": 3.04, "DD-r²SCAN": 3.26, "HISS": 3.19, "r²SCAN": 2.77}, "its_width_at_0_K_eV": {"HSE06": 0.57, "DD-r²SCAN": 0.57, "HISS": 0.58, "r²SCAN": 0.56}, "absorbed_light_that_frees_the_carrier_eV": {"DD-r²SCAN": 6.04, "HISS": 6.28}, "doubts_on_the_cross_section": "In HSE06 the capture releases over three times its relaxation energy, where one vibration gives far too little, and other routes usually take over.", "direct_multiphonon_cross_section_at_300_K_cm²": {"HSE06": "under 1e-24", "DD-r²SCAN": "under 1e-24", "HISS": "under 1e-24", "r²SCAN": "under 1e-24"}, "in_HSE06": {"coupling_eV_per_u½Å": 0.013, "coupling_taken_at": "Ga_Hf–Sc_Hf(-1)", "Sommerfeld_factor_at_300_K": 0.015}}, "hole_capture": {"reaction": "Ga_Hf–Sc_Hf(-2) + h⁺ → Ga_Hf–Sc_Hf(-1)", "centre": "attractive", "energy_released_eV": {"HSE06": 1.16, "DD-r²SCAN": 1.6, "HISS": 1.74, "r²SCAN": 0.5}, "barrier_rests_on_an_extended_curve_in": "HSE06, DD-r²SCAN, HISS and r²SCAN", "barrier_on_the_curves_eV": {"HSE06": 0.0, "DD-r²SCAN": 0.01, "HISS": 0.01, "r²SCAN": 0.05}, "Marcus's_barrier_eV": {"HSE06": 0.0, "DD-r²SCAN": 0.01, "HISS": 0.01, "r²SCAN": 0.07}, "emitted_light_eV": {"DD-r²SCAN": 0.29, "HISS": 0.22}, "absorbed_light_that_frees_the_carrier_eV": {"HSE06": 2.58, "DD-r²SCAN": 3.08, "HISS": 3.31, "r²SCAN": 1.7}, "doubts_on_the_cross_section": "A value over 1.7e-14 cm² passes what s-wave scattering allows at 300 K, so it only shows that the capture is very fast.", "direct_multiphonon_cross_section_at_300_K_cm²": {"HSE06": 7.4e-13, "DD-r²SCAN": 5.8e-13, "HISS": 6.6e-13, "r²SCAN": 1.1e-13}, "its_range_among_the_hybrids_in_decades": 0.1, "in_HSE06": {"coupling_eV_per_u½Å": 0.038, "coupling_taken_at": "Ga_Hf–Sc_Hf(-1)", "Sommerfeld_factor_at_300_K": 18.0, "coefficient_at_300_K_cm³_per_s": 5.5e-06, "cross_section_cm²": {"150 K": 1.7e-12, "450 K": 4.3e-13}, "its_activation_energy_near_300_K_eV": -0.03}}, "agreement_between_methods": {"the_level_lies": {"in the gap's lower half": "HSE06, DD-r²SCAN, HISS and r²SCAN"}, "the_lower_barrier_on_the_curves_is": {"the hole's": "HSE06, DD-r²SCAN, HISS and r²SCAN"}, "the_electron's_capture_is": {"inverted": "HSE06, DD-r²SCAN, HISS and r²SCAN"}, "the_hole's_capture_is": {"not inverted": "HSE06 and r²SCAN", "inverted": "DD-r²SCAN and HISS"}, "range_of_λ_among_the_hybrids_as_percent_of_its_mean": 16}, "atoms_in_HSE06": {"orbital_that_takes_the_carrier": "By Löwdin's projections at x = 0.5 and one k-point, which can make like atoms differ, it has 67% on O3 (mostly p), 9% on O7 (mostly p) and 8% on O4 (mostly p), and 2% on the half of the atoms that is furthest from the defect.", "bonds_and_near_distances_that_change_most_Å_from_-1_to_-2": ["Zr1–O3 2.336 → 2.091", "O3–Sc1 2.410 → 2.182", "O5–Ga1 2.047 → 2.267", "Zr1–O13 2.227 → 2.394", "O12–Sc1 2.336 → 2.429", "O8–Sc1 2.070 → 2.159"], "columns": "atom | place at x = 0, in Å from the defect's middle | move to x = 1, in Å | moments at x = 0 and 1, in μB | Bader charges likewise", "nearest_atoms": ["Sc1 | -1.43 -1.38 -0.06 | 0.08 0.09 -0.04 | 0.00 0.00 | 2.18 2.18", "Ga1 | 1.43 1.38 0.06 | -0.10 -0.17 -0.09 | 0.01 0.00 | 2.05 2.03", "O1 | 1.79 0.33 1.70 | 0.00 -0.01 -0.03 | 0.01 0.00 | -1.36 -1.36", "O2 | -0.04 2.32 1.01 | -0.01 -0.03 -0.02 | 0.00 0.00 | -1.36 -1.36", "O3 | 0.43 -0.08 -0.86 | -0.07 -0.12 -0.04 | 0.78 0.00 | -0.84 -1.36", "O4 | -2.22 0.32 -0.88 | -0.11 0.01 -0.01 | 0.06 0.00 | -1.36 -1.38", "O5 | 2.55 2.69 1.16 | -0.01 0.01 0.01 | 0.00 0.00 | -1.37 -1.37", "O6 | 2.22 2.65 -1.34 | -0.03 -0.05 0.00 | 0.00 0.00 | -1.38 -1.38", "O7 | 2.92 0.29 -0.84 | 0.07 0.00 -0.03 | 0.08 0.00 | -1.33 -1.36", "O8 | -2.79 -2.38 1.14 | 0.02 0.02 -0.02 | 0.00 0.00 | -1.38 -1.38", "O9 | -0.85 -0.38 1.73 | 0.01 0.01 0.01 | 0.00 0.00 | -1.35 -1.35", "O10 | -0.32 -2.63 -1.42 | -0.01 -0.06 0.02 | 0.00 0.00 | -1.40 -1.40", "O11 | -0.13 -2.73 1.14 | 0.02 0.01 0.01 | 0.00 0.00 | -1.38 -1.38", "O12 | -3.02 -2.41 -1.42 | 0.00 0.00 -0.02 | 0.00 0.00 | -1.38 -1.38", "Zr1 | 0.93 -1.38 -2.74 | -0.03 0.09 0.14 | 0.00 0.00 | 2.73 2.73", "O13 | 2.51 -2.36 -3.97 | 0.03 -0.01 0.00 | 0.00 0.00 | -1.39 -1.39"]}, "curves_in_HSE06": {"columns": "x | Q in u½Å | the cell's energy in eV above its own minimum, of Ga_Hf–Sc_Hf(-1) | of Ga_Hf–Sc_Hf(-2). Brackets mark a point that the curve leaves out, as one charge's electrons are changing their state there or before it, and a dash one that wasn't obtained.", "points": ["-1.52 | -4.65 | 2.628 | 6.716", "-1.14 | -3.49 | 1.417 | 4.845", "-0.76 | -2.32 | 0.610 | 3.318", "-0.38 | -1.15 | 0.145 | 2.076", "0.00 | 0.00 | 0.000 | 1.136", "0.25 | 0.77 | 0.062 | 0.657", "0.50 | 1.53 | 0.245 | 0.301", "0.75 | 2.30 | 0.534 | 0.078", "1.00 | 3.06 | (0.870) | 0.000", "1.34 | 4.10 | (1.135) | 0.157", "1.65 | 5.06 | – | 0.623", "1.96 | 6.00 | – | 1.426", "2.26 | 6.92 | – | 2.630"]}, "host_crystal": {"primitive_cell_Å": ["0.0000 5.0511 0.0000", "-0.0077 0.0000 5.0781", "5.2654 0.0000 -0.0080"], "supercell_matrix": [[-2, 1, -1], [1, -2, -1], [-1, -2, 1]], "nearest_image_Å": 12.5, "means_over_directions_in_r²SCAN": {"optical_permittivity": 4.88, "static_permittivity": 23.6, "mean_longitudinal_optical_phonon_meV": 83}, "masses_of_one_band_and_valley_in_HSE06": {"electron": {"density_of_states": 1.8, "harmonic_mean": 1.8}, "hole": {"density_of_states": 2.5, "harmonic_mean": 1.7}}}, "notes_on_the_results": {"notes_with_values_in_HSE06_unless_they_name_another_method": ["Ga_Hf–Sc_Hf(-1) is never the lowest charge (a negative U), by at least 0.33 eV: 0 and -2 are equal at 1.49 eV from the valence band's edge.", "In the search for starts this pair at -2 lay above its separated parts at every Fermi level, so there it isn't bound, and would last only while they can't move.", "In DD-r²SCAN the carrier changes its orbital on the defect between the minima. The curves keep to one orbital, so barriers beyond that change are less sure."]}, "run_times": ["HSE06 relaxation and search for lower electronic states in our DFT code, 3 runs (144 atoms): 28 to 36 s each on one H100.", "HSE06 in our DFT code: both charges' relaxations, the points of both curves, and the searches for lower electronic states (144 atoms): 234 s on one H100.", "HSE06 relaxation of the perfect supercell, and band edges in the primitive cell, in our DFT code (144 atoms): 24 s on one H200.", "HSE06 electron–phonon couplings with the band edges in our DFT code (144 atoms): 154 s on one H100.", "DD-r²SCAN in our DFT code: both charges' relaxations, the points of both curves, and the searches for lower electronic states (144 atoms): 276 s on one H100.", "DD-r²SCAN relaxation of the perfect supercell, and band edges in the primitive cell, in our DFT code (144 atoms): 24 s on one H200.", "HISS in our DFT code: both charges' relaxations, the points of both curves, and the searches for lower electronic states (144 atoms): 332 s on one H100.", "HISS relaxation of the perfect supercell, and band edges in the primitive cell, in our DFT code (144 atoms): 34 s on one H200.", "r²SCAN in our DFT code: both charges' relaxations, the points of both curves, and the searches for lower electronic states (144 atoms): 939 s on 32 vCPUs (Intel Xeon 6975P-C).", "r²SCAN relaxation of the perfect supercell, and band edges in the primitive cell, in our DFT code (144 atoms): 17 s on 32 vCPUs (AMD EPYC)."]}